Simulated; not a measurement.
{"formula": "Ca3ZnO4", "space_group": "Cmmm", "property": "lattice thermal conductivity", "of": {"temperature_K": 300}, "method": {"name": "harmonic phonons by finite displacements in r²SCAN", "program": "Our DFT code for the forces and phonopy 4.13 for the interpolation, with our own scripts for the force constants and sums", "known_error": "In our tests of r²SCAN, 11 of 136 crystals with a measured structure had an imaginary mode, and in 7 crystals whose lowest mode was at 20i to 73i cm⁻¹, VASP's lay within 9 cm⁻¹ of it."}, "notes": ["Wavevectors q are in the reciprocal axes of the conventional cell.", "The remaining notes are on the crystal's structure and ground state.", "The gap in r²SCAN is typically 20 to 30% too narrow, by our tests."], "caution": "Some of these results are doubtful; see the notes after them.", "values": {"conductivity_W_per_m_K": null}, "structure": {"cell": {"a": 6.558, "b": 9.385, "c": 3.303}, "sites": [["Ca", "2a", 0, 0, 0], ["Ca", "4f", 0.25, 0.25, 0.5], ["Zn", "2b", 0.5, 0, 0], ["O", "4h", 0.2649, 0, 0.5], ["O", "4i", 0, 0.2513, 0]], "relaxed_in": "r²SCAN", "starting_structure": "a calculated one from the Alexandria database"}, "ground_state": {"method": "r²SCAN", "program": "our DFT code", "energy_above_hull_meV_per_atom": 87, "magnetic_order": "none"}, "notes_on_the_results": {"notes": ["No conductivity was calculated, since the Boltzmann equation needs every phonon to be real.", "There are imaginary modes at 3 of the 8 wavevectors that were calculated. The lowest calculated mode is 41i cm⁻¹ at q = (1, 0, 1/2). It has 78% of its kinetic energy on Zn and 15% on O, and moves the atoms mostly along b. Zn moves furthest. So the crystal would distort at 0 K, unless zero-point motion prevents it. Heat can make such a structure stable, which harmonic phonons can't show."]}, "run_times": {"this_property": ["Our DFT code, r²SCAN single point, 41 runs: from 7 s (8 atoms, 128 k-points) to 21 s (16 atoms, 64 k-points) on 4 vCPUs (AMD EPYC), summing to 11 min.", "Our DFT code, r²SCAN single point, 14 runs (32 atoms, 32 k-points): 11 to 16 s each on 16 vCPUs (AMD EPYC), summing to 3.0 min.", "Our DFT code, r²SCAN DFPT permittivity and Born charges with their ground state (8 atoms, 96 k-points, further k-points of its own for the field's response): 17 s on 4 vCPUs (AMD EPYC).", "phonopy, phonon spectrum and thermal properties from given force constants (8 atoms): 3 s on 4 vCPUs (AMD EPYC).", "phonopy, phonon density of states from given force constants (8 atoms): 1 s on 4 vCPUs (AMD EPYC).", "Together these used 93 vCPU-minutes."]}}